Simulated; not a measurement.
{"formula": "Co2NiPd6", "space_group": "C2/m", "property": "magnetic ground state among collinear orders", "method": {"name": "r²SCAN", "program": "dft", "known_error": "On metals of V to Ni other than oxides and halides in our tests, it told rightly whether a magnet has a net moment or is an antiferromagnet in 82 of 96, made strong magnets' net moments 14% too large on average, and gave moments to 13 of 22 that have no magnetic order. Its competing phases and elements may have used any of our builds. Put on one zero, their energies agreed within 0.13 meV per atom in nine of ten, but about one magnetic run in fifty ended in another state."}, "notes": ["The moments are spins alone, and a site's is that within a sphere whose radius is about 0.4 of its atom's shortest bond.", "A label such as Pd1 counts that element's sites, in the structure's order.", "Moments that are too large can reverse the polarisation's sign, as they do in iron.", "r²SCAN puts the magnetic metals Cr, Fe and Co too low in energy beside many of their compounds, so one that has been made can seem unstable, most of all where that element is among its competing phases.", "In our tests r²SCAN made most magnetic metals' net moments too large, a few by over half. A weak moment can be several times too large, and even a large one may not be real."], "caution": "Some of these results are doubtful; see the notes after them.", "structure": {"cell": {"a": 10.87, "b": 3.882, "c": 6.156, "beta": 106.83}, "sites": [["Co", "4i", 0.4433, 0, 0.6538], ["Ni", "2a", 0, 0, 0], ["Pd", "4i", 0.1045, 0, 0.675], ["Pd", "4i", 0.2147, 0, 0.3314], ["Pd", "4i", 0.3453, 0, 0.9973]], "relaxed_in": "r²SCAN", "starting_structure": "a calculated one from the Alexandria database"}, "values": {"magnetic_order": "ferromagnetic", "kind_of_order_is_decided_in_this_method": true, "net_moment_μB_per_formula_unit": 7.08, "magnetisation_T": 0.66, "site_moments_μB": {"Co": 2.3, "Ni": 1.07, "Pd1": 0.31, "Pd2": 0.3, "Pd3": 0.28}, "spin_polarisation_at_fermi_level_percent": -67, "list_of_orders": [{"order": "parallel spins", "energy_meV_per_magnetic_atom": 0}, {"order": "spins opposed in none of the Co–Co pairs at 2.54 Å, none of the Co–Ni pairs at 2.81 Å and all of the Co–Co pairs at 4.52 Å", "energy_meV_per_magnetic_atom": 39}, {"order": "Co opposed to Ni (spins opposed in none of the Co–Co pairs at 2.54 Å, all of the Co–Ni pairs at 2.81 Å and none of the Co–Co pairs at 4.52 Å)", "energy_meV_per_magnetic_atom": 87}, {"order": "spins opposed in all of the Co–Co pairs at 2.54 Å, none of the Co–Ni pairs at 2.81 Å and none of the Co–Co pairs at 4.52 Å", "energy_meV_per_magnetic_atom": 93}]}, "ground_state": {"method": "r²SCAN", "program": "dft", "energy_above_hull_meV_per_atom": 16}, "notes_on_the_results": {"notes": ["By their coarse meshes of k-points, the list's energies can be several meV off.", "The polarisation is averaged over about 0.1 eV, and is negative since it favours the minority spin.", "The crystal lies 16 meV per atom above another structure of this formula, one built by analogy with a form of Fe₂NiPd₆, in space group Fmmm.", "This is the lowest state found from 17 collinear starts. The list's distances and energies, per Co or Ni atom, are from rougher runs with fewer k-points, on the structure relaxed from parallel spins. With the two compared states relaxed and with the full k-points, the best other state lies 39 meV per Co or Ni atom higher. The list leaves out further states, from +88 up."]}}